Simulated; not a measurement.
{"formula": "VRu", "space_group": "Pmma", "property": "electric field gradients and quadrupole couplings", "method": {"name": "r²SCAN", "program": "dft", "known_error": "In our tests on 74 crystals, none a known magnet or with a U, 83 quadrupole couplings lay typically 10% from the measured ones, but small ones can be far off, and in four salts with nearly degenerate d orbitals Fe's Mössbauer splittings were mostly 1.6 to 3 times too large."}, "notes": ["The gradients are for atoms at rest. Vzz is the tensor's principal value of largest size. A coupling is the size of eQVzz/h, for the isotope's tabulated quadrupole moment Q (Stone, IAEA, INDC(NDS)-0833, 2021). A site's number counts its element's sites in the structure's order.", "The gradients are those of the magnetic state, whose order, uneven filling of the orbitals or slight distortion can give a site a gradient or an asymmetry that the structure's symmetry forbids. Where it makes a site's atoms differ, the largest is given. An NQR line leaves out the hyperfine field of that order, which would split it.", "The remaining notes are on the crystal's structure and ground state.", "r²SCAN can give a metal moments that are too large, or that the real one lacks, and can choose the wrong order."], "caution": "Some of these results are doubtful; see the notes after them.", "structure": {"cell": {"a": 12.892, "b": 2.906, "c": 4.302}, "sites": [["V", "2e", 0.25, 0, 0.1809], ["V", "4i", 0.0745, 0, 0.6852], ["Ru", "2f", 0.25, 0.5, 0.6779], ["Ru", "4j", 0.0933, 0.5, 0.1823]], "relaxed_in": "r²SCAN", "starting_structure": "a calculated one from the Open Quantum Materials Database"}, "values": {"sites": {"V1": {"Vzz_1e21_V_per_m2": 1.64, "asymmetry": 0.37, "Vzz_axis": "along c", "isotope": "51V", "quadrupole_coupling_size_MHz": 2.06, "highest_NQR_line_MHz": 0.435}, "V2": {"Vzz_1e21_V_per_m2": -1.11, "asymmetry": 0.02, "Vzz_axis": "at 23° to its shortest bond (to V)", "isotope": "51V", "quadrupole_coupling_size_MHz": 1.4, "highest_NQR_line_MHz": 0.3}, "Ru1": {"Vzz_1e21_V_per_m2": 3.0, "asymmetry": 0.03, "isotope": "101Ru", "quadrupole_coupling_size_MHz": 33.4, "highest_NQR_line_MHz": 10.0}, "Ru2": {"Vzz_1e21_V_per_m2": -2.38, "asymmetry": 0.48, "isotope": "101Ru", "quadrupole_coupling_size_MHz": 26.5, "highest_NQR_line_MHz": 7.63}}}, "ground_state": {"method": "r²SCAN", "program": "dft", "energy_above_hull_meV_per_atom": 6, "magnetic_order": "antiferromagnetic"}, "notes_on_the_results": {"notes": ["By Löwdin's projections, V1's d orbitals hold 3.81 electrons, and dxy + dx²−y² − (dxz + dyz)/2 − dz² is +0.07, with z along the axis of Vzz; V2's d orbitals hold 3.83 electrons, and dxy + dx²−y² − (dxz + dyz)/2 − dz² is −0.09, with z along the axis of Vzz. These counts move charge from anions to cations, so they compare only between sites with like neighbours, and to about 0.03 electron. A positive imbalance makes Vzz more positive, but uneven p orbitals, which aren't counted, often outweigh it.", "At Ru1 and Ru2, a coarser mesh of k-points may change the gradient by up to a quarter, or by 0.04 × 10²¹ V/m² where it is small."]}, "run_times": {"this_property": ["r²SCAN single point with electric field gradients, 2 runs (24 atoms, spin-polarised): 69 s (288 k-points) and 2.6 min (576 k-points) on 16 vCPUs (Intel Xeon).", "r²SCAN single point (24 atoms, 288 k-points, spin-polarised): 97 s on 16 vCPUs (Intel Xeon).", "Together these used 87 vCPU-minutes."]}}